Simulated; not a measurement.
{"formula": "Ba5(AsO4)3Cl", "space_group": "P6_3/m", "property": "electric field gradients and quadrupole couplings", "method": {"name": "r²SCAN", "program": "dft", "known_error": "In our tests on 74 crystals, 83 quadrupole couplings of various elements lay typically 10% from the measured ones, and within 25% four times in five, though small ones can be far off."}, "notes": ["The gradients are for atoms at rest. Vzz is the tensor's principal value of largest size. A coupling is the size of eQVzz/h, for the isotope's tabulated quadrupole moment Q (Stone, IAEA, INDC(NDS)-0833, 2021). A site's number counts its element's sites in the structure's order.", "The remaining notes are on the crystal's structure and ground state.", "The gap in r²SCAN is typically 20 to 30% too narrow, by our tests."], "structure": {"cell": {"a": 10.588, "c": 7.754}, "sites": [["Ba", "4f", "1/3", "2/3", 0.0017], ["Ba", "6h", 0.0113, 0.2567, 0.25], ["As", "6h", 0.407, 0.3716, 0.25], ["O", "6h", 0.148, 0.6666, 0.25], ["O", "6h", 0.53, 0.1222, 0.25], ["O", "12i", 0.0937, 0.3564, 0.5739], ["Cl", "2b", 0, 0, 0]], "relaxed_in": "r²SCAN", "starting_structure": "a measured one from the Crystallography Open Database"}, "values": {"sites": {"Ba1": {"Vzz_1e21_V_per_m2": -3.39, "asymmetry": 0.0, "isotope": "137Ba", "quadrupole_coupling_size_MHz": 19.4, "highest_NQR_line_MHz": 9.68}, "Ba2": {"Vzz_1e21_V_per_m2": -10.1, "asymmetry": 0.44, "isotope": "137Ba", "quadrupole_coupling_size_MHz": 57.7, "highest_NQR_line_MHz": 29.8}, "As": {"Vzz_1e21_V_per_m2": 1.3, "asymmetry": 0.02, "isotope": "75As", "quadrupole_coupling_size_MHz": 9.77, "highest_NQR_line_MHz": 4.89}, "O1": {"Vzz_1e21_V_per_m2": 12.3, "asymmetry": 0.14, "isotope": "17O", "quadrupole_coupling_size_MHz": 7.6, "highest_NQR_line_MHz": 2.27}, "O2": {"Vzz_1e21_V_per_m2": 11.5, "asymmetry": 0.06, "isotope": "17O", "quadrupole_coupling_size_MHz": 7.13, "highest_NQR_line_MHz": 2.14}, "O3": {"Vzz_1e21_V_per_m2": 11.8, "asymmetry": 0.09, "isotope": "17O", "quadrupole_coupling_size_MHz": 7.33, "highest_NQR_line_MHz": 2.2}, "Cl": {"Vzz_1e21_V_per_m2": 2.52, "asymmetry": 0.0, "Vzz_axis": "along c", "isotope": "35Cl", "quadrupole_coupling_size_MHz": 4.98, "highest_NQR_line_MHz": 2.49}}}, "ground_state": {"method": "r²SCAN", "program": "dft", "energy_above_hull_meV_per_atom": 0, "magnetic_order": "none"}, "notes_on_the_results": {"notes": ["By Löwdin's projections, Cl's p orbital along the axis of Vzz holds 1.81 electrons, and the two across it 1.83 each on average. These counts move charge from anions to cations, so they compare only between sites with like neighbours, and to about 0.03 electron. In our tests an imbalance of under 0.2 electron followed the gradient poorly."]}, "run_times": {"this_property": ["r²SCAN single point with electric field gradients (42 atoms, 80 k-points): 19 s on 16 vCPUs (AMD EPYC).", "r²SCAN single point (42 atoms, 80 k-points): 26 s on 16 vCPUs (AMD EPYC).", "Together these used 12 vCPU-minutes."]}}